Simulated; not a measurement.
{"formula": "Ta3W2Pd", "space_group": "P4/mmm", "property": "plasma frequency and Fermi velocity", "method": {"name": "r²SCAN", "program": "The DFT code and BoltzTraP2 26.3.1", "known_error": "In our tests on 28 metals, its plasma frequencies missed the measured ones by 13% in the median and were mostly too high, most of all in the magnets Fe and FeSn, at 1.7 and 2.6 times the measured."}, "notes": ["BoltzTraP2 interpolated the bands from 3270 irreducible k-points. The sums over the Fermi surface are at 300 K, without spin–orbit coupling. The plasma frequency is Drude's, unscreened. All electrons are taken to have one mean free path λ, which isn't calculated. Correlations that make electrons heavier are left out."], "values": {"plasma_frequency_eV": 4.49, "rms_fermi_velocity_1e5_m_per_s": 3.93, "resistivity_times_mean_free_path_1e-16_ohm_m2": 10.8, "lowest_plasma_frequency_eV": 4.39, "highest_plasma_frequency_eV": 4.67, "resistivity_times_mean_free_path_along_best_axis_1e-16_ohm_m2": 10.4, "resistivity_times_mean_free_path_along_worst_axis_1e-16_ohm_m2": 11.7}, "structure": {"cell": {"a": 3.252, "c": 9.522}, "sites": [["Ta", "1a", 0, 0, 0], ["Ta", "2g", 0, 0, 0.327], ["W", "2h", 0.5, 0.5, 0.1709], ["Pd", "1d", 0.5, 0.5, 0.5]], "relaxed_in": "r²SCAN", "starting_structure": "a calculated one from the Alexandria database"}, "ground_state": {"method": "r²SCAN", "program": "dft", "energy_above_hull_meV_per_atom": 80, "magnetic_order": "none"}, "notes_on_the_results": {"notes": ["The plasma frequency is 4.39 eV in the ab plane and 4.67 along c, with a root mean square of 4.49. On their own k-mesh, these sums have 0.84 states per eV and atom at the Fermi level.", "The resistivity times λ is 10.4 × 10⁻¹⁶ Ω m² in the ab plane and 11.7 along c, with a harmonic mean of 10.8."]}, "run_times": {"this_property": ["r²SCAN single point with band energies, 6 runs (6 atoms, 432 k-points): from 17 s to 34 s (both of those: bands at 320 k-points) on 4 vCPUs (Intel Xeon), summing to 2.7 min.", "r²SCAN single point with band energies, 4 runs (6 atoms, 432 k-points): from 8 s (bands at 480 k-points) to 18 s (bands at 1,635 k-points) on 16 vCPUs, summing to 46 s.", "BoltzTraP2, band interpolation and Boltzmann transport, 4 runs (6 atoms, 8 bands): from 7 s (84 irreducible k-points) to 19 s (1,245 irreducible k-points) on 4 vCPUs, summing to 41 s.", "BoltzTraP2, band interpolation and Boltzmann transport (6 atoms, 8 bands, 3,270 irreducible k-points): 52 s on 32 vCPUs (Intel Xeon).", "Together these used 54 vCPU-minutes."]}}